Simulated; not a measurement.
{"formula": "K4BiSc3O8", "space_group": "R-3m", "property": "refractive index and optical absorption", "method": {"name": "r²SCAN with spin–orbit coupling, by independent particles, with the shift that would give HSE06's gap without the coupling, and without excitons, local fields or phonons", "program": "dft", "known_error": "In our tests it missed 15 measured gaps of compounds of Tl, Pb or Bi by 0.4 eV on average, mostly too low, and eight refractive indices were 4% too high."}, "notes": ["Each transition is smeared by 0.1 eV, which limits how well an onset is placed.", "The remaining notes are on the crystal's structure and ground state.", "With spin–orbit coupling a gap in r²SCAN is usually too narrow, so it needn't be nearer the real one than the gap without."], "values": {"refractive_index_at_long_wavelengths": 2.0, "electronic_permittivity": 4.0, "refractive_index_at_589_nm": 2.06, "refractive_index_at_589_nm_by_polarisation": {"across c": 2.11, "along c": 1.97}, "birefringence_at_long_wavelengths": 0.127, "birefringence_at_589_nm": 0.135, "abbe_number": 21, "onset_of_direct_absorption_at_1_per_μm_eV": 3.74, "onset_above_band_gap_eV": 0.53, "onset_of_direct_absorption_at_10_per_μm_eV": 3.74, "direct_absorption_at_589_nm_per_μm": 0, "efficiency_of_an_ideal_solar_cell_0.5_μm_thick_by_direct_absorption_percent": 0.4}, "structure": {"cell": {"a": 6.637, "c": 18.377}, "sites": [["K", "3a", 0, 0, 0], ["K", "9e", 0.5, 0, 0], ["Bi", "3b", 0, 0, 0.5], ["Sc", "9d", 0.5, 0, 0.5], ["O", "6c", 0, 0, 0.2265], ["O", "18h", 0.1542, 0.8458, 0.1056]], "relaxed_in": "r²SCAN", "starting_structure": "a calculated one from the Alexandria database"}, "ground_state": {"method": "r²SCAN", "program": "dft", "energy_above_hull_meV_per_atom": 62, "magnetic_order": "none"}, "notes_on_the_results": {"notes": ["Every transition is moved up by 0.73 eV, which without the coupling would make the least direct gap 4.11 eV, as in HSE06. The coupling narrows r²SCAN's least direct gap by 0.36 eV, to 3.01 eV, which the shift makes 3.74 eV. It narrows r²SCAN's band gap by 0.27 eV, and the same change turns the 3.49 eV in HSE06 into 3.21 eV. The calculated cell is nearly 4 copies of a smaller one, whose bands it folds together, so the least direct gap here may be an indirect gap of that smaller cell.", "All polarisations reach 1 per μm together, at 3.74 eV.", "Up to 11 eV, the mean ε₂, smoothed by 0.1 eV, has 5 peaks, of which the lowest in energy and the most prominent are 1.8 at 3.8 eV, 4.6 at 5.6 eV, 5.3 at 8.9 eV and 5.0 at 9.6 eV.", "Without the coupling, by the same functional and shift, absorption would reach 1 per μm at 4.11 eV, which is 0.62 eV above its band gap of 3.49 eV; the spread between polarisations would be 0.10 eV; the index at 589 nm would be 2.04; the Abbe number would be 25.1; a film's efficiency would be 0.0%.", "The remaining notes are on the crystal's structure and ground state.", "Without spin–orbit coupling, a wide gap in r²SCAN of an oxide of Bi is typically within about 10% of the measured edge of absorption."]}, "run_times": {"this_property": ["r²SCAN single point (16 atoms, 50 k-points): 9 s on 4 vCPUs (Intel Xeon).", "HSE06 single point with band energies (16 atoms, 50 k-points, bands at 5 k-points): 31 s on 16 vCPUs (Intel Xeon).", "r²SCAN+SOC single point with band energies (16 atoms, 50 k-points, with a search for the band edges over many further k-points): 12 s on 16 vCPUs (Intel Xeon).", "r²SCAN+SOC single point with independent-particle optics (16 atoms, 4×4×4 k-mesh, 16×16×16 k-mesh for the optics, 262 bands): 5.7 min on 16 vCPUs (AMD EPYC).", "r²SCAN single point with independent-particle optics (16 atoms, 4×4×4 k-mesh, 16×16×16 k-mesh for the optics, 131 bands): 70 s on 16 vCPUs (Intel Xeon).", "r²SCAN single point with independent-particle optics (16 atoms, 108 k-points, 131 bands, k·p interpolation between the k-points): 66 s on 4 vCPUs (Intel Xeon).", "Together these used 2.1 vCPU-hours."]}}